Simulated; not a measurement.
{"step": "N2H4* + F* → NH2NH* + HF*", "face": "β-Mo₂N(001)", "about": "Part of a network of reactions for the thermal atomic layer deposition of Mo2N on itself. The slab was cut from the crystal at rev-vdW-DF2's lattice (a = 4.244, c = 7.987 Å), and is 10.3 Å thick, with its lowest 67% of atoms held and Mo and N outermost. In rev-vdW-DF2 it had the lowest surface energy of 12 endings with the film's own formula, of 8 low-index faces that aren't polar, each in its smallest cell. In rev-vdW-DF2's tests of this slab with Cl, CO and an adatom, a finer k-mesh than the energies' moved an energy of adsorption by up to 0.03 eV (1.3%), a wider cell (where the site was the same) by 0.01 eV (0.4%), and more held layers by 0.01 eV (0.6%), where the percentages are of those energies' mean size. In rev-vdW-DF2 3.5% of the bulk crystal's phonon modes are imaginary, down to 125i cm⁻¹, so it may distort, though this slab didn't. By that functional's static energies this ending would take up more N wherever the film is stable, so a lone fragment here binds to a face that would probably be partly covered. Vibrations are taken on a rigid slab, so by the reduced mass the stretch of a bond to one of its N, other than H's, can be a quarter or more too low. The film is taken to be this form of the crystal, though it may grow in another, or be amorphous.", "method": "Plane-wave PAW DFT in our DFT code. rev-vdW-DF2 made the structures and vibrations, from starts that learned potentials proposed, and r²SCAN+rVV10, optB88-vdW and RPBE are single points on those structures. optB88-vdW is close kin to rev-vdW-DF2, so their agreement shows little, and RPBE has no dispersion, so it binds large fragments too weakly. A star marks what is adsorbed. Each fragment is alone in its cell on a clean face, where a film that grows is crowded and rough. Energies are electronic, with no zero-point energy unless they say so. The slab is Mo72N36, with its lowest 72 atoms held, in a cell of 1.08 nm² by 27.5 Å, with a dipole correction. Its k-mesh is 2×2 shifted for structures and 3×3 shifted for energies, which are extrapolated from a Gaussian smearing of 0.2 eV. Each energy had a search for lower electronic states. rev-vdW-DF2's also tested for a magnet, and the other methods have spin only where it found one. Wavenumbers are with the slab held still, so by the reduced mass the stretch of a bond to one of its atoms is too low, by up to about half where that atom is much the lighter. Reactants and products are each at their lowest found, and apart, from runs that aren't among those timed here. Atoms count as bonded within 1.22 times the sum of their covalent radii plus 0.1 Å, and hollows of different stacking aren't told apart.", "search": "The learned potential PET-MAD began 18 scans and 40 guesses with the bonds half made, and refined the lowest, which it also tried at 24 other places. Another learned potential climbed from 32 copies of the lowest tops. DFT tried 3 of the lowest paths, and a lower one may exist. Moves between sites and conformers are taken to be faster than the step. One calculator jumped between all these structures, which is the likely cause of any warning on its trajectory's energy.", "known_errors": ["Against 15 barriers of small molecules on Ru, Rh, Ir and NiAl, derived from measurements (three are those of functionals that match molecular beams, one of them RPBE), the mean absolute error was 0.41 eV (46% of the mean size) in rev-vdW-DF2, 0.50 (55%) in r²SCAN+rVV10, 0.35 (39%) in optB88-vdW and 0.16 (18%) in RPBE. On average rev-vdW-DF2 put the 7 from the gas 0.56 eV (77%) too low, the 5 splittings on the surface 0.29 eV (31%) too low and the 3 recombinations 0.28 eV (22%) too high. In rev-vdW-DF2, 29 differences between them of over 0.2 eV (0.87 on average) were 58% off, and 86% had the right sign. So rev-vdW-DF2 missed our pass mark (0.2 eV and 25%, with differences under 50% off and 85% right in sign). RPBE met it. Trends between faces are barely tested. No measured case had a halogen, a precursor or a large ligand, or was on Mo or a silicide.", "A random 162 steps were searched again on PET-MAD alone, about three times as hard and from another seed. In rev-vdW-DF2 its top was over 0.1 eV lower (about 14% of a typical barrier) in 24, and that much higher in 11. Only 10 of the lower ones were converged saddles that lead to the products, and those were at most 0.5 eV lower.", "As a test of the program alone, VASP made r²SCAN+rVV10 single points on the same structures for 1099 steps of smaller fragments without spin. Its barriers differed from our DFT code's by a mean 0.004 eV (0.6% of their mean size), and by at most 0.03."], "outcome": "The top is a saddle that was converged on DFT's forces, with a negative curvature along its mode. DFT relaxations from its two sides gave the structures before and after it. Those could stop at 0.05 eV/Å, so either may be a shelf and no true minimum.", "top_above_the_reactants_eV": {"rev-vdW-DF2": 1.05, "r²SCAN+rVV10": 1.1, "optB88-vdW": 1.07, "RPBE": 1.13, "range": "0.08 eV, 7% of their mean size (0.05 eV without RPBE)"}, "reaction_energy_eV": {"rev-vdW-DF2": 0.77, "r²SCAN+rVV10": 0.85, "optB88-vdW": 0.82, "RPBE": 0.87, "range": "0.10 eV, 12% of their mean size (0.08 eV without RPBE)", "signs": "agree"}, "rates": {"about": "By transition-state theory, at kT/h over the highest in free energy of the top and the two sides, with no tunnelling, diffusion or count of equivalent paths. Where two fragments meet, a constant is per site, and is to be multiplied by both coverages. The adsorbate's atoms vibrate harmonically on a rigid slab, with imaginary modes and those under 50 cm⁻¹ raised to that, which understates the entropy of what is loosely bound.", "°C": [200, 300, 400], "forward": {"rev-vdW-DF2_zero_point_change_to_the_top_eV": -0.09, "rev-vdW-DF2_prefactor_over_the_top_at_300_°C_per_s": "6.0e+12", "log10_rate_constant_per_s": {"rev-vdW-DF2": [2.5, 4.3, 5.6], "r²SCAN+rVV10": [1.9, 3.8, 5.2], "optB88-vdW": [2.2, 4.1, 5.5], "RPBE": [1.6, 3.6, 5.0], "range": [0.9, 0.7, 0.6], "range_without_RPBE": [0.6, 0.5, 0.4]}}, "backward": {"rev-vdW-DF2_zero_point_change_to_the_top_eV": 0.03, "rev-vdW-DF2_prefactor_over_the_top_at_300_°C_per_s": "2.9e+12", "log10_rate_constant_per_s": {"rev-vdW-DF2": [9.2, 9.7, 10.2], "r²SCAN+rVV10": [9.5, 10.0, 10.4], "optB88-vdW": [9.4, 10.0, 10.4], "RPBE": [9.4, 9.9, 10.3], "range": [0.3, 0.3, 0.2], "range_without_RPBE": [0.3, 0.3, 0.2]}}}, "in_rev-vdW-DF2": {"apart": {"N2H4*": "N to 1 Mo (×2)", "F*": "F to 1 Mo", "HF*": "F to 1 Mo", "NH2NH*": "N to 2 Mo; N to 1 Mo"}, "along_the_path": {"before": {"eV_against_the_top_on_the_structures_mesh": -1.47, "parting_N4–H5_Å": 1.03, "forming_H5–F7_Å": 2.31, "bonded": "N to 1 Mo (×2); F to 1 Mo"}, "top": {"eV_against_the_top_on_the_structures_mesh": 0.0, "parting_N4–H5_Å": 2.34, "forming_H5–F7_Å": 0.96, "bonded": "N to 1 Mo; N to 2 Mo; F to 1 Mo"}, "after": {"eV_against_the_top_on_the_structures_mesh": -0.13, "parting_N4–H5_Å": 3.17, "forming_H5–F7_Å": 0.99, "bonded": "N to 1 Mo; N to 2 Mo; F to 1 Mo"}}, "at_the_top": {"bonds_to_the_slab_Å": {"N1–Mo(s)": [2.28], "N4–Mo(s)": [2.16, 2.52], "F7–Mo(s)": [2.5]}, "own_bonds_Å": {"N1–H2": 1.03, "N1–H3": 1.03, "N1–N4": 1.47, "N4–H6": 1.03, "H5–F7": 0.96}, "bader_charge_e": -0.53, "bader_charges_e": {"N1": -0.73, "H2": 0.37, "H3": 0.39, "N4": -0.82, "H5": 0.67, "H6": 0.34, "F7": -0.74}, "work_function_eV": {"clean": 4.15, "with_it": 3.52}, "d_band_centre_of_the_bonded_atoms_when_clean_eV": -0.3, "largest_move_of_a_slab_atom_Å": 0.18, "wavenumbers_cm-1": "254i 102 154 179 198 251 340 389 469 588 605 708 866 1086 1215 1305 1557 3288 3301 3308 3373", "structure_Å": "N1 0.00 0.00 1.73; H2 -0.88 0.13 2.24; H3 0.63 -0.58 2.29; N4 0.58 1.33 1.47; H5 2.66 0.35 1.95; H6 0.56 1.88 2.33; F7 2.67 -0.58 2.18; Mo(s) -0.54 -0.83 -0.32; Mo(s) 2.29 1.99 -0.26; Mo(s) -0.50 2.08 -0.25; Mo(s) 2.50 -0.99 -0.28"}}, "notes_on_the_results": {"doubts": ["The minimum just before the top, with the reactants side by side, lies 0.45 eV below them apart, so the barrier from there is that much higher."]}, "run_times": ["a search for a fragment's poses with the learned potential PET-MAD (114 atoms): 225 s on 16 vCPUs (AMD EPYC).", "a search for a step's saddles with the learned potential PET-MAD (115 atoms): 1,303 s on 16 vCPUs (AMD EPYC).", "rev-vdW-DF2 search for a saddle and its ends in our DFT code, with the learned potential PET-MAD choosing the steps (115 atoms): 2,535 s on 16 vCPUs (AMD EPYC).", "rev-vdW-DF2 relaxation of a slab in our DFT code (108 atoms): 56 s on 16 vCPUs (AMD EPYC).", "rev-vdW-DF2 single point on a slab in our DFT code, with a search for lower electronic states, 3 runs (108 to 115 atoms): 31 to 1,487 s each on 16 vCPUs (AMD EPYC, Intel Xeon).", "r²SCAN+rVV10 single point on a slab in our DFT code, with a search for lower electronic states, 2 runs (108 to 115 atoms): 227 to 1,019 s each on 16 vCPUs (AMD EPYC, Intel Xeon).", "optB88-vdW single point on a slab in our DFT code, with a search for lower electronic states, 2 runs (108 to 115 atoms): 95 to 106 s each on 16 vCPUs (AMD EPYC, Intel Xeon).", "RPBE single point on a slab in our DFT code, with a search for lower electronic states, 2 runs (108 to 115 atoms): 98 to 122 s each on 16 vCPUs (AMD EPYC, Intel Xeon).", "searches for saddles and their ends with a learned potential, and not DFT (115 atoms): 40 s on one shared H100.", "rev-vdW-DF2 force constants of an adsorbate by finite differences in our DFT code, 2 runs (115 atoms): 898 to 2,472 s each on 16 vCPUs (Intel Xeon)."]}